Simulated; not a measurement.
{"formula": "BaCu2O2", "space_group": "I4_1/amd", "property": "lattice thermal conductivity", "of": {"temperature_K": 600}, "method": {"name": "the phonons' Boltzmann equation with three-phonon, four-phonon and isotope scattering, and wave-like tunnelling between branches, on forces from r²SCAN", "program": "The DFT code, phono3py 4.13 and FourPhonon 1.3, with our own scripts for the force constants", "known_error": "In our tests near 300 K, some in PBEsol, crystals that were too anharmonic for this method or had imaginary modes came out at 0.3 to 4 times the measured value."}, "notes": ["Wavevectors q are in the reciprocal axes of the conventional cell.", "The remaining notes are on the crystal's structure and ground state.", "r²SCAN puts Cu's and Ag's filled d levels too high, so such a compound's gap is typically 0.8 to 1.5 eV too narrow, and can close."], "caution": "Some of these results are doubtful; see the notes after them.", "values": {"conductivity_W_per_m_K": null}, "structure": {"origin_choice": 2, "cell": {"a": 5.729, "c": 10.034}, "sites": [["Ba", "4a", 0, 0.75, 0.125], ["Cu", "8d", 0, 0, 0.5], ["O", "8e", 0, 0.25, 0.1372]], "relaxed_in": "r²SCAN", "starting_structure": "a measured one from the Crystallography Open Database"}, "ground_state": {"method": "r²SCAN", "program": "dft", "energy_above_hull_meV_per_atom": 0, "magnetic_order": "none"}, "notes_on_the_results": {"notes": ["The conductivity isn't settled at 600 K, since in displacements as large as thermal motion's the cubic forces are 34.3% of the harmonic ones, and we trust this perturbation theory only up to 30%. The fitted force constants give no imaginary phonon.", "Its phonons' widths are on average 10.0% of their frequencies, where we trust this perturbation theory only up to 8%. Without four-phonon scattering, whose calculated rates are unsure once they are so high, the mean width would be 6.6%. The solution itself came to 1.46 W/(m K), as a mean over directions. That and the figures below may be far off, and count as no values. In our tests, crystals that were too anharmonic mostly came out at 0.4 to 0.9 times their measured conductivities, but CuI at 4 times. The force constants were fitted to the forces in 82 randomly displaced supercells, with Born charges found by perturbation theory with r²SCAN.", "By direction, the solution came to 1.59 W/(m K) in the plane of a and b, and 1.21 along c.", "The heat capacity is 2.40 MJ/(m³ K). In displacements as large as classical thermal motion's, the cubic forces are 34% of the harmonic ones. The strongest bonds set that figure, which says little of a loosely held atom. Over all the modes, most of which carry little heat, the phonons' widths are on average 10.0% of their frequencies, and would be 6.6% without four-phonon scattering. Four-phonon collisions make 26% of the scattering of those that carry the heat.", "Half of the heat is carried by phonons below 45 cm⁻¹, and nine tenths below 165, in a spectrum that reaches 636 and whose widest gap runs from 295 to 482. Half is carried by free paths of over 4.2 nm, in modes that hold 1.8% of the heat capacity. Half is carried by phonons that are faster than 1.7 km/s, and half by those that live longer than 2.5 ps. These medians follow whichever modes still carry the heat, so more scattering can raise them.", "By frequency, in steps of 25 cm⁻¹ from zero, the shares of the heat are 28, 25, 19, 8, 3, 3, 5, 2 and 2%, with 4% above 225. By branch, counted from the lowest at each wavevector, the first 6 carry 29, 16, 14, 6, 5 and 5%, and the other 24 together 26%.", "These are the 8 modes with the largest shares of the heat on this mesh of 810 wavevectors, each with its number of equivalent wavevectors, its frequency, speed and lifetime, and their joint share: branch 1 at q = (1/9, 0, 0), ×4, 11 cm⁻¹, 1.6 km/s, 110 ps, 6.1%; branch 2 at q = (1/9, 0, 0), ×4, 11 cm⁻¹, 1.8 km/s, 80 ps, 5.0%; branch 1 at q = (1/9, 0, 1/5), ×8, 16 cm⁻¹, 1.6 km/s, 41 ps, 3.9%; branch 3 at q = (1/9, 0, 1/5), ×8, 40 cm⁻¹, 4.2 km/s, 5.0 ps, 3.2%; branch 3 at q = (1/9, 1/9, 1/5), ×8, 46 cm⁻¹, 3.8 km/s, 4.9 ps, 2.3%; branch 1 at q = (1/9, 1/9, 0), ×4, 16 cm⁻¹, 1.7 km/s, 41 ps, 2.1%; branch 1 at q = (0, 0, 1/5), ×2, 11 cm⁻¹, 1.7 km/s, 65 ps, 2.0%; branch 2 at q = (0, 0, 1/5), ×2, 11 cm⁻¹, 1.7 km/s, 65 ps, 2.0%. The modes nearest Γ also stand for the longer waves that the mesh misses, so their shares, and those of the lowest frequencies, depend on the mesh. The four-phonon rates are sampled at random, so the lifetime and share of a mode that is scattered mostly that way can be far off.", "It would be 31% higher without four-phonon scattering, the same with one isotope of each element, and 1% higher by relaxation times. Tunnelling between modes gives 25% of it, or 0.36 W/(m K), which is left out of the shares of the heat above. Tunnelling isn't calculated again for any figure in grains, with one isotope or without four-phonon scattering. Our own correction for the longest sound waves, which phono3py's mesh samples poorly, gives 10% of the conductivity. In grains of 100 nm, whose walls scatter every phonon, it is 1.26 W/(m K), or 86% as much.", "At 600 K its phonons are strongly damped. Heat then also shifts their frequencies, which is left out, and can change the value by a third or more.", "A separate calculation of its harmonic spectrum, by frozen waves, found no imaginary mode at its own wavevectors."]}, "run_times": {"this_property": ["Drawing of randomly displaced supercells: 1 s on 4 vCPUs (AMD EPYC).", "r²SCAN single point, 62 runs: from 17 s (50 atoms, 9 k-points) to 71 s (50 atoms, 16 k-points) on 16 vCPUs, summing to 36 min.", "r²SCAN single point, 24 runs: from 46 s (30 atoms, 12 k-points) to 97 s (30 atoms, 18 k-points) on 4 vCPUs, summing to 28 min.", "r²SCAN DFPT permittivity and Born charges with their ground state (10 atoms, 5×5×5 k-mesh, 6×6×6 k-mesh for the field's response in a reduced basis): 2.4 min on 16 vCPUs (AMD EPYC).", "phono3py and FourPhonon, phonon Boltzmann transport with three-phonon scattering and randomly sampled four-phonon processes, after a fit of force constants to given forces (10 atoms, 810 three-phonon q-points): 1.8 min on 16 vCPUs (AMD EPYC).", "Together these used 12 vCPU-hours."]}}